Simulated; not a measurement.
{"formula": "In2Sn3Bi2", "space_group": "Pnnm", "property": "relaxed structure and formation energy", "method": {"name": "r²SCAN+rVV10", "program": "our DFT code", "known_error": "On compounds with a large volume per atom in our tests, it missed measured formation enthalpies by 0.06 eV per atom and volumes by 1.7% on average. Its competing phases and elements may have used any of our builds. Put on one zero, their energies agreed within 0.13 meV per atom in nine of ten, but about one magnetic run in fifty ended in another state."}, "notes": ["The values with spin–orbit coupling rest on a further run, with no atom moved. All the others leave it out. In our tests on six compounds, our DFT code and VASP differed by 0.01 eV per atom on average in the coupling's effect on the formation energy.", "The hull is built from a list of measured and predicted phases of these elements, in the same method. Most of those were relaxed by a learned potential and then loosely by DFT, which in a few left the potential's cell as it was.", "Without spin–orbit coupling, which lowers free atoms of Tl, Pb, Bi and Po, the cohesive energy is too high.", "The states at the Fermi level are averaged over about 0.1 eV.", "A label such as Sn1 counts that element's sites, in the structure's order.", "The formation energy is relative to fcc In, grey Sn and rhombohedral Bi.", "Our list of phases has no other structure of this formula, so none was compared."], "caution": "Some of these results are doubtful; see the notes after them.", "values": {"formation_energy_eV_per_atom": 0.115, "energy_above_hull_meV_per_atom": 138, "cohesive_energy_eV_per_atom": 2.85, "band_gap_eV": 0.0, "states_at_fermi_level_per_eV_per_atom": 0.44, "unenhanced_sommerfeld_coefficient_mJ_per_K2_per_mol_of_atoms": 1.04, "density_g_per_cm3": 8.33, "volume_Å3_per_atom": 28.57, "magnetic_order": "none", "formation_energy_with_spin_orbit_eV_per_atom": 0.099, "band_gap_with_spin_orbit_eV": 0.0, "states_at_fermi_level_with_spin_orbit_per_eV_per_atom": 0.45, "dimensions_of_bonding": 3, "is_polar": false, "nearest_neighbours_Å": {"In–Sn": 3.05, "Sn–Sn": 3.09, "Sn–Bi": 3.16}, "neighbours": {"In": "4 Sn (1 at 3.05, 2 at 3.06 and 1 at 3.13 Å) and 4 Bi (1 at 3.34, 1 at 3.47 and 2 at 3.51 Å)", "Sn1": "2 Sn at 3.09 Å, 2 In at 3.13 Å and 4 Bi at 3.28 Å", "Sn2": "3 In (1 at 3.05 and 2 at 3.06 Å), 2 Sn at 3.09 and 3.15 Å and 1 Bi at 3.16 Å", "Bi": "3 Sn (1 at 3.16 and 2 at 3.28 Å), 1 Bi at 3.31 Å and 4 In (1 at 3.34, 1 at 3.47 and 2 at 3.51 Å)"}, "lowest_mixture_of_other_formulas": [{"formula": "InBi", "space_group": "F-43m", "share_of_atoms": 0.571, "formation_energy_eV_per_atom": -0.04, "structure_is_from": "the Materials Project"}, {"formula": "Sn", "share_of_atoms": 0.429}], "energy_above_that_mixture_meV_per_atom": 138}, "structure": {"cell": {"a": 6.618, "b": 10.668, "c": 5.667}, "sites": [["In", "4g", 0.1807, 0.2711, 0], ["Sn", "2a", 0, 0, 0], ["Sn", "4g", 0.4115, 0.8629, 0], ["Bi", "4g", 0.2836, 0.578, 0]], "relaxed_in": "r²SCAN+rVV10", "before_relaxation": {"source": "a calculated one from the Alexandria database", "space_group": "P2_1/c", "cell": {"a": 5.795, "b": 10.599, "c": 8.714, "beta": 129.35}, "sites": [["In", "4e", 0.1741, 0.2322, 0.6855], ["Sn", "2a", 0, 0, 0], ["Sn", "4e", 0.4147, 0.6342, 0.9091], ["Bi", "4e", 0.2812, 0.5719, 0.2705]]}}, "notes_on_the_results": {"notes": ["DFT reaches this structure both by itself and after a learned potential has taken the relaxation's first steps. No distortion of lower symmetry was looked for, except any that an order of spins or orbitals brings, so the crystal may be unstable against one.", "In a separate calculation of its elastic constants at 0 K, a strain lowered the structure's energy, so it came out mechanically unstable. These values are for it undistorted.", "The crystal's relaxation began in space group P2_1/c with 14 atoms in the primitive cell, and ended within 0.03 Å of the higher symmetry of space group Pnnm.", "The InBi in the mixture lies 13 meV per atom below a measured form, which is in space group P4/nmm (COD 9008957).", "No lower state came from starting with parallel or opposed spins."]}, "run_times": {"relaxation_and_ground_state": ["The learned potential PET-MAD, first guess at the structure, which DFT may not use (14 atoms): 15 s on 4 vCPUs (Intel Xeon).", "Our DFT code, r²SCAN+rVV10 single point (14 atoms, 36 k-points, spin-polarised): 11 s on 16 vCPUs (Intel Xeon).", "Our DFT code, r²SCAN+rVV10 single point, 10 runs: from 14 s (14 atoms, 90 k-points, light settings) to 1.7 min (14 atoms, 90 k-points, spin-polarised, light settings) on 4 vCPUs, summing to 6.7 min.", "Our DFT code, r²SCAN+rVV10 relaxation, 2 runs (14 atoms): 5 s (108 k-points, 9 steps) and 6 s (240 k-points, 8 steps) on one H100 GPU.", "Our DFT code, r²SCAN+rVV10 relaxation, 3 runs (14 atoms): from 40 s (108 k-points, 4 steps) to 3.1 min (108 k-points, 11 steps) on 4 vCPUs, summing to 6.4 min.", "Our DFT code, r²SCAN+rVV10 single point with band energies (14 atoms, 120 k-points, bands at 188 k-points): 21 s on 16 vCPUs (AMD EPYC).", "Our DFT code, r²SCAN+rVV10 single point with density of states (14 atoms, 60 k-points, 480-point k-mesh for the density of states): 26 s on 4 vCPUs (AMD EPYC 9R45).", "Our DFT code, r²SCAN+rVV10+SOC single point with density of states (14 atoms, 60 k-points, 480-point k-mesh for the density of states): 5 s on one H100 GPU.", "Together these used 64 vCPU-minutes and 16 s of an H100."]}}